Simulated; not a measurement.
{"title": "SiH₂Cl* → SiHCl* + H*, at neighbouring atoms of two dimers in one row (Si–SiH₂Cl and Si–Cl) on Si(001)-2×1", "sort": "decomposition of an adsorbed fragment", "process": "epitaxy on Si from the vapour, or its doping, pretreatment or contamination", "equation": "SiH₂Cl* → SiHCl* + H*", "surface": "Si(001)-2×1: rows of dimers, eight to a cell. It is clean but for the reacting site. The site is neighbouring atoms of two dimers in one row (Si and Si), of which the first bears SiH₂Cl and the second Cl. In the equation, * marks a group on the surface.", "series": [{"series": "decomposition of an adsorbed fragment, as the site changes (reaction: SiH₂Cl* → SiHCl* + H*; crystal: Si; face: (001)-2×1; cover of the other sites: none; other atom's group: Cl)", "what_changes": "the site", "here": "at neighbouring atoms of two dimers in one row (Si–SiH₂Cl and Si–Cl)"}, {"series": "decomposition of an adsorbed fragment, as the reaction changes (crystal: Si; face: (001)-2×1; cover of the other sites: none; site: neighbouring atoms of two dimers in one row; other atom's group: Cl)", "what_changes": "the reaction", "here": "SiH₂Cl* → SiHCl* + H*, at neighbouring atoms of two dimers in one row (Si–SiH₂Cl and Si–Cl)"}, {"series": "decomposition of an adsorbed fragment, as the crystal changes (reaction: SiH₂Cl* → SiHCl* + H*; face: (001)-2×1; cover of the other sites: none; site: neighbouring atoms of two dimers in one row; other atom's group: Cl)", "what_changes": "the crystal", "here": "Si, at neighbouring atoms of two dimers in one row (Si–SiH₂Cl and Si–Cl)"}], "method": {"slab": "The slab has 7 atomic layers, and was built at the bulk's r²SCAN+rVV10 lattice constants. Its lowest two layers are held, as is the underside's ending of H. The top's reconstruction and cover were chosen, and weren't tested against others. For this record DFT relaxed all but the 64 held atoms of the slab's 149 (Si₁₁₃H₃₄Cl₂), in a periodic cell of 15.37 by 15.37 Å at 90° (2.36 nm²) that is 25 Å high.", "dft": "Plane-wave PAW DFT in our DFT code, with a cutoff of 510 eV (around which the plane waves fade out), the single k-point (0.25, 0.25), Gaussian smearing of 0.02 eV and a dipole correction. Structures were converged on r²SCAN+rVV10's own forces, to 0.03 eV/Å unless a doubt says otherwise, by our optimiser, in which a learned potential only chooses the next point. Each energy is then a single point with a search for lower electronic states, magnetic ones included. The values in HSE06-D3(BJ), rev-vdW-DF2 and RPBE are such single points on r²SCAN+rVV10's structures, and not those methods' own minima or saddles. RPBE has no dispersion term, so can put a state that dispersion binds, as it does a large adsorbed molecule, far too high.", "search": "Paths were searched with the potential PET-MAD (PET-MAD-S 1.6, learned from r²SCAN without spin), with D3(BJ) added. From 13 choices of reacting atoms it relaxed 110 poses with the bonds half made, tried to climb from 17 of them to saddles, and drove the bonds from 10 other starts, and found 11 paths, repeats included. The choices were of these sorts: the group's H moves to a surface Si atom that is bonded to its site, and its Si atom bonds to a surface Si atom that is bonded to its site; the group's H moves to a surface Si atom that is bonded to its site, and its Si atom bonds to a surface Si atom that is two bonds from its site; the group's H moves to a surface Si atom that is bonded to its site, and its Si atom bonds to a surface Si atom that is three or more bonds from its site; the group's H moves to a surface Si atom that is two bonds from its site, and its Si atom bonds to a surface Si atom that is bonded to its site; the group's H moves to a surface Si atom that is two bonds from its site, and its Si atom bonds to a surface Si atom that is three or more bonds from its site; the group's H moves to a surface Si atom that is three or more bonds from its site, and its Si atom bonds to a surface Si atom that is bonded to its site; the group's H moves to a surface Si atom that is three or more bonds from its site, and its Si atom bonds to a surface Si atom that is two bonds from its site; the group's H moves to a surface Si atom that is three or more bonds from its site, and its Si atom bonds to a surface Si atom that is three or more bonds from its site. 4 of the lowest paths were then tried in DFT. The record gives one that runs downhill from the gas if there is one, and otherwise the lowest, preferring those without side reactions. Each saddle has a negative curvature in DFT, and was followed down on both sides. A lower path, or another reaction altogether, may exist.", "zero_point_terms": "They are harmonic, from the vibrations of 10 atoms at and around the reacting bonds, with all the others held. Each is for r²SCAN+rVV10's own states, and needn't suit a method whose value is between others."}, "known_errors": ["This sort of step missed our check against measurements. Against a barrier that we estimated from the measured lifetime of SiH₃ on Si(001) and an assumed prefactor, with zero-point terms added and the lowest of our mechanisms, r²SCAN+rVV10 was 0.34 eV too low (36% of its size). On the same structures the error was 0.34 eV (37%) in HSE06-D3(BJ), 0.53 eV (56%) in rev-vdW-DF2, 0.40 eV (43%) in RPBE.", "In 94 random steps of this kind, a second search with two to four times the tries found a path more than 0.1 eV lower, or one with no barrier, in 6, where barriers averaged 1.0 eV. Six slower ones hadn't ended, and neither search can find a mechanism that wasn't among its routes.", "On our structures, mostly of non-metals, VASP's single points repeated 133 of r²SCAN+rVV10's barriers to 0.008 eV on average (1% of their mean size), and 159 reaction energies to 0.012 eV (1%). A finer k-mesh moved such values by under 0.01 eV on average (under 1%), and by 0.17 eV at most.", "Energies are electronic ones, extrapolated to no smearing, with no zero-point, thermal or entropy terms and no spin–orbit coupling. They hold for this slab and coverage, and the slab's size wasn't varied for this case."], "doubts": ["Some of these results are doubtful; see the notes after them."], "reacting_bonds": {"site_and_mechanism": "the group's H moves to a surface Si atom that is bonded to its site, and its Si atom bonds to a surface Si atom that is bonded to its site", "bonds_to_form": ["H149–Si12", "Si146–Si12"], "bonds_to_break": ["Si146–H149"], "bonds_free_to_break_or_stay": ["Si11–Si12"]}, "outcome": "Two saddles were found on the path.", "values": [{"quantity": "barrier", "definition": "The energy of saddle 2 less that of the surface before the step. It's the path's largest rise from a minimum to a later saddle.", "eV": {"r²SCAN+rVV10": 0.67, "HSE06-D3(BJ)": 0.69, "rev-vdW-DF2": 0.47, "RPBE": 0.62}, "agreement": "The slab's 3 methods with dispersion span 0.22 eV, or 33% of r²SCAN+rVV10's value.", "zero_point_term_to_add_eV": {"r²SCAN+rVV10": -0.04}}, {"quantity": "reverse barrier"}, {"quantity": "reaction energy", "definition": "The energy of the path's end less that of the surface before the step. It's negative where the step releases energy. The product is the minimum in which this path ends, and may not be the lowest.", "eV": {"r²SCAN+rVV10": -0.16, "HSE06-D3(BJ)": -0.17, "rev-vdW-DF2": -0.1, "RPBE": 0.06}, "agreement": "The slab's 3 methods with dispersion agree on the sign, and span 0.07 eV, or 44% of r²SCAN+rVV10's value. RPBE, without dispersion, has the opposite sign to r²SCAN+rVV10.", "zero_point_term_to_add_eV": {"r²SCAN+rVV10": -0.01}}, {"quantity": "reaction energy to the lowest product found", "definition": "The same equation's energy, to the lowest product of a separate search over sites and conformers, which a learned potential proposed and DFT relaxed. No path to that product was calculated. This case's series take this value. Its route or site, before it relaxed: the group's H moves to a surface Si atom that is bonded to its site, and its Si atom bonds to a surface Si atom that is two bonds from its site. In it Si7 is bonded to Si23, Si8, Si146 and Si19; Si12 is bonded to H149, Si24, Si28 and Si11; Si146 is bonded to H148, Cl147, Si11 and Si7; H149 is bonded to Si12. Its total moment in r²SCAN+rVV10 is 2.0 μB, unlike that of the path's end.", "eV": {"r²SCAN+rVV10": -1.03, "HSE06-D3(BJ)": -0.93, "rev-vdW-DF2": -0.75, "RPBE": -0.75}, "agreement": "The slab's 3 methods with dispersion agree on the sign, and span 0.28 eV, or 27% of r²SCAN+rVV10's value. RPBE, without dispersion, has the same sign as r²SCAN+rVV10."}], "notes": ["HSE06-D3(BJ)'s values are less sure, since the program warned of the surface before the step, saddle 1, saddle 2 and the path's end (dispersion reference change)."], "states": {"about": "All of these are r²SCAN+rVV10's, unless a key names another method. An atom's number is its place in the cell, and a bonded neighbour is any atom within about 1.3 times the sum of the covalent radii, which at a saddle can be a mere contact. Energies count from the surface before the step, with any arriving gas far away. An imaginary wavenumber is from DFT's curvature along a direction that the optimiser's model gave, so its size is a lower limit. Stiff vibrations are the harmonic ones above 1300 cm⁻¹, of the atoms around the reacting bonds alone. Bader's charges are left out where their basins were doubtful, and on a slab with covalent bonds between like atoms, where their signs can mislead. Löwdin's are on another scale, and are too positive by the electrons that their orbitals miss, as their mean shows. Atoms' moments are Hirshfeld's. A slab's gap and edges are those of the whole thin slab at its k-points, surface states and underside included, so they aren't the material's own. Those points omit Γ, so they can overstate even the slab's gap, and serve only to compare states. The dipole is the whole cell's, and is positive where its positive end is on top.", "in_order": [{"state": "the surface before the step", "is": "a minimum", "energy_eV": 0.0, "lengths_Å": {"H149–Si12": 4.65, "Si146–Si12": 3.91, "Si146–H149": 1.48, "Si11–Si12": 2.4}, "stiff_vibrations_per_cm": [2211, 2225], "bonded_neighbours_Å": {"Si11": "Si146 2.35, Si27 2.36, Si23 2.36, Si12 2.40", "Si12": "Si24 2.34, Si28 2.35, Si11 2.40", "Si146": "H148 1.48, H149 1.48, Cl147 2.06, Si11 2.35", "H149": "Si146 1.48"}, "loewdin_charges_e": {"Si11": -0.01, "Si12": 0.06, "Si146": 0.64, "H149": -0.07, "mean of all atoms": 0.04}, "moments_muB": {"cell": 0.0, "Si16": -0.55, "Si12": 0.55}, "gap_eV": {"r²SCAN+rVV10": 0.58, "HSE06-D3(BJ)": 0.95}, "band_edges_from_the_vacuum_eV": {"r²SCAN+rVV10": {"highest_filled": -5.4, "lowest_empty": -4.81}, "HSE06-D3(BJ)": {"highest_filled": -5.57, "lowest_empty": -4.62}}, "dipole_e_Å": -0.46}, {"state": "the path's start", "is": "a minimum", "energy_eV": -0.02, "lengths_Å": {"H149–Si12": 3.86, "Si146–Si12": 3.7, "Si146–H149": 1.48, "Si11–Si12": 2.39}}, {"state": "saddle 1", "is": "a saddle", "energy_eV": 0.6, "lengths_Å": {"H149–Si12": 2.17, "Si146–Si12": 2.89, "Si146–H149": 1.55, "Si11–Si12": 2.38}, "angles_deg": {"Si146–H149–Si12": 100, "Si11–Si12–H149": 82, "H149–Si146–Si12": 48, "Si11–Si12–Si146": 51}, "imaginary_wavenumber_per_cm": 95, "stiff_vibrations_per_cm": [1840, 2210], "bonded_neighbours_Å": {"Si11": "Si146 2.33, Si27 2.35, Si23 2.36, Si12 2.38", "Si12": "Si28 2.32, Si24 2.32, Si11 2.38, Si146 2.89", "Si146": "H148 1.48, H149 1.55, Cl147 2.04, Si11 2.33, Si12 2.89", "H149": "Si146 1.55"}, "loewdin_charges_e": {"Si11": -0.01, "Si12": 0.25, "Si146": 0.66, "H149": -0.08, "mean of all atoms": 0.04}, "gap_eV": {"r²SCAN+rVV10": 0.48, "HSE06-D3(BJ)": 0.81}, "dipole_e_Å": -0.4}, {"state": "intermediate 1", "is": "a minimum", "energy_eV": 0.49, "lengths_Å": {"H149–Si12": 1.67, "Si146–Si12": 2.62, "Si146–H149": 1.71, "Si11–Si12": 2.4}}, {"state": "saddle 2", "is": "a saddle", "energy_eV": 0.67, "lengths_Å": {"H149–Si12": 1.51, "Si146–Si12": 2.58, "Si146–H149": 2.55, "Si11–Si12": 2.82}, "angles_deg": {"Si146–H149–Si12": 74, "Si11–Si12–H149": 120, "H149–Si146–Si12": 34, "Si11–Si12–Si146": 48}, "imaginary_wavenumber_per_cm": 148, "stiff_vibrations_per_cm": [2059, 2244], "bonded_neighbours_Å": {"Si11": "Si146 2.22, Si27 2.34, Si23 2.35, Si12 2.82", "Si12": "H149 1.51, Si24 2.35, Si28 2.37, Si146 2.58, Si11 2.82", "Si146": "H148 1.48, Cl147 2.02, Si11 2.22, Si12 2.58", "H149": "Si12 1.51"}, "loewdin_charges_e": {"Si11": 0.13, "Si12": 0.12, "Si146": 0.64, "H149": -0.02, "mean of all atoms": 0.04}, "gap_eV": {"r²SCAN+rVV10": 0.42, "HSE06-D3(BJ)": 0.77}, "dipole_e_Å": -0.23}, {"state": "the path's end", "is": "a minimum", "energy_eV": -0.16, "lengths_Å": {"H149–Si12": 1.5, "Si146–Si12": 2.34, "Si146–H149": 3.22, "Si11–Si12": 3.74}, "stiff_vibrations_per_cm": [2125, 2185], "bonded_neighbours_Å": {"Si11": "Si146 2.33, Si27 2.33, Si23 2.34", "Si12": "H149 1.50, Si146 2.34, Si24 2.35, Si28 2.35", "Si146": "H148 1.49, Cl147 2.07, Si11 2.33, Si12 2.34", "H149": "Si12 1.50"}, "loewdin_charges_e": {"Si11": 0.0, "Si12": 0.14, "Si146": 0.51, "H149": -0.05, "mean of all atoms": 0.04}, "moments_muB": {"cell": 0.0, "Si16": -0.58, "Si11": 0.57}, "gap_eV": {"r²SCAN+rVV10": 0.6, "HSE06-D3(BJ)": 0.97}, "dipole_e_Å": -0.42}]}, "structures": {"about": "Positions in Å of the reacting groups and the atoms that hold them, with the vacuum along +z. The slab is periodic in its plane, so two bonded atoms may be printed a cell apart. The minima and saddles are r²SCAN+rVV10's.", "the path's start": "Si11 8.39 7.67 14.99; Si12 10.78 7.69 14.90; Si23 7.81 5.71 13.81; Si24 11.44 5.78 13.74; Si27 7.78 9.61 13.78; Si28 11.46 9.62 13.77; Si146 7.95 7.66 17.28; Cl147 5.93 7.90 17.65; H148 8.37 6.36 17.85; H149 8.68 8.76 17.95", "saddle 1": "Si11 8.33 7.68 14.89; Si12 10.68 7.75 14.52; Si23 7.79 5.66 13.80; Si24 11.48 5.72 13.72; Si27 7.79 9.68 13.78; Si28 11.44 9.81 13.79; Si146 9.25 7.52 17.02; Cl147 8.63 8.58 18.64; H148 9.41 6.09 17.39; H149 10.69 7.97 16.68", "saddle 2": "Si11 8.17 7.70 14.84; Si12 10.99 7.70 14.91; Si23 7.83 5.63 13.77; Si24 11.44 5.73 13.71; Si27 7.81 9.73 13.74; Si28 11.38 9.76 13.81; Si146 9.23 7.49 16.78; Cl147 9.58 8.96 18.12; H148 9.52 6.16 17.36; H149 11.71 7.66 16.24", "the path's end": "Si11 7.77 7.68 15.10; Si12 11.51 7.67 15.13; Si23 7.76 5.72 13.82; Si24 11.48 5.78 13.74; Si27 7.73 9.61 13.79; Si28 11.48 9.61 13.79; Si146 9.63 7.58 16.51; Cl147 9.75 9.12 17.88; H148 9.62 6.30 17.28; H149 12.79 7.64 15.92"}, "notes_on_the_results": {"doubts": ["In at least one state a bare dimer is flat, with opposed spins, where the clean face's are buckled. ", "The single point of the lowest product has a force of 0.11 eV/Å, where the run that made its structure had 0.01.", "The program warned of the electronic state or energy of the lowest product (changed order).", "The program warned of the lowest product in HSE06-D3(BJ) (dispersion reference change)."]}, "run_times": ["relaxations with the learned potential PET-MAD and D3(BJ) (149 atoms): 66 s on 8 vCPUs (AMD EPYC).", "r²SCAN+rVV10 relaxation in our DFT code, with the learned potential PET-MAD choosing the steps, 13 runs (149 atoms): 114 to 905 s each on 16 vCPUs (AMD EPYC, Intel Xeon).", "r²SCAN+rVV10 single point in our DFT code, with a search for lower electronic states, 18 runs (149 atoms): 177 to 1,477 s each on 16 vCPUs (AMD EPYC, Intel Xeon).", "search for the step's paths with the learned potential PET-MAD and D3(BJ) (149 atoms): 5,995 s on 16 vCPUs (AMD EPYC).", "r²SCAN+rVV10 search for saddles and their ends in our DFT code, with the learned potential PET-MAD choosing the steps (149 atoms): 10,681 s on 16 vCPUs (AMD EPYC).", "rev-vdW-DF2 single point in our DFT code, with a search for lower electronic states, 2 runs (149 atoms): 113 to 520 s each on 16 vCPUs (AMD EPYC, Intel Xeon).", "RPBE single point in our DFT code, with a search for lower electronic states, 2 runs (149 atoms): 99 to 279 s each on 16 vCPUs (AMD EPYC).", "HSE06-D3(BJ) single point in our DFT code, with a search for lower electronic states (149 atoms): 22 s on one H200.", "rev-vdW-DF2 single points on 3 structures in our DFT code, with a search for lower electronic states (149 atoms): 232 s on 16 vCPUs (AMD EPYC).", "RPBE single points on 3 structures in our DFT code, with a search for lower electronic states (149 atoms): 186 s on 16 vCPUs (AMD EPYC).", "HSE06-D3(BJ) single points on 3 structures in our DFT code, with a search for lower electronic states (149 atoms): 55 s on one H200.", "r²SCAN+rVV10 force constants by finite differences in our DFT code, 4 runs (149 atoms): 831 to 2,747 s each on 16 vCPUs (AMD EPYC).", "search for the lowest product with the learned potential PET-MAD and D3(BJ) (149 atoms): 503 s on 16 vCPUs (AMD EPYC).", "HSE06-D3(BJ) single point in our DFT code, with a search for lower electronic states (149 atoms): 3,056 s on 16 vCPUs (Intel Xeon)."]}